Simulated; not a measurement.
{"step": "SiHCl2* → SiHCl* + Cl*", "face": "C54-TiSi₂(111)", "about": "Part of a network of reactions for the thermal atomic layer deposition of TiSi2 on itself. The slab was cut from the crystal at rev-vdW-DF2's lattice (a = 4.805, b = 8.267, c = 8.541 Å), and is 6.9 Å thick, with its lowest 42% of atoms held and Si outermost. In rev-vdW-DF2 it had the lowest surface energy of 26 endings of 9 low-index faces that aren't polar, each in its smallest cell, at chemical potentials midway between those of the film's equilibria with its two neighbouring solids. In rev-vdW-DF2's tests of this slab with Cl, CO and an adatom, a finer k-mesh than the energies' moved an energy of adsorption by up to 0.01 eV (1.1%), a wider cell (where the site was the same) by 0.006 eV (0.5%), and more held layers by 0.04 eV (3.5%), where the percentages are of those energies' mean size. The film is taken to be this form of the crystal, though it may grow in another, or be amorphous.", "method": "Plane-wave PAW DFT in our DFT code. rev-vdW-DF2 made the structures and vibrations, from starts that learned potentials proposed, and r²SCAN+rVV10, optB88-vdW and RPBE are single points on those structures. optB88-vdW is close kin to rev-vdW-DF2, so their agreement shows little, and RPBE has no dispersion, so it binds large fragments too weakly. A star marks what is adsorbed. Each fragment is alone in its cell on a clean face, where a film that grows is crowded and rough. Energies are electronic, with no zero-point energy unless they say so. The slab is Ti24Si48, with its lowest 30 atoms held, in a cell of 1.36 nm² by 22.5 Å, with a dipole correction. Its k-mesh is 2×2 shifted for structures and 3×3 for energies, which are extrapolated from a Gaussian smearing of 0.2 eV. Each energy had a search for lower electronic states. rev-vdW-DF2's also tested for a magnet, and the other methods have spin only where it found one. Wavenumbers are with the slab held still, so by the reduced mass the stretch of a bond to one of its atoms is too low, by up to about half where that atom is much the lighter. Reactants and products are each at their lowest found, and apart, from runs that aren't among those timed here. Atoms count as bonded within 1.22 times the sum of their covalent radii plus 0.1 Å, and hollows of different stacking aren't told apart.", "search": "The learned potential PET-MAD began 18 scans and 40 guesses with the bonds half made, and refined the lowest, which it also tried at 24 other places. Another learned potential climbed from 32 copies of the lowest tops. DFT tried 4 of the lowest paths, and a lower one may exist. Moves between sites and conformers are taken to be faster than the step. One calculator jumped between all these structures, which is the likely cause of any warning on its trajectory's energy.", "known_errors": ["Against 15 barriers of small molecules on Ru, Rh, Ir and NiAl, derived from measurements (three are those of functionals that match molecular beams, one of them RPBE), the mean absolute error was 0.41 eV (46% of the mean size) in rev-vdW-DF2, 0.50 (55%) in r²SCAN+rVV10, 0.35 (39%) in optB88-vdW and 0.16 (18%) in RPBE. On average rev-vdW-DF2 put the 7 from the gas 0.56 eV (77%) too low, the 5 splittings on the surface 0.29 eV (31%) too low and the 3 recombinations 0.28 eV (22%) too high. In rev-vdW-DF2, 29 differences between them of over 0.2 eV (0.87 on average) were 58% off, and 86% had the right sign. So rev-vdW-DF2 missed our pass mark (0.2 eV and 25%, with differences under 50% off and 85% right in sign). RPBE met it. Trends between faces are barely tested. No measured case had a halogen, a precursor or a large ligand, or was on Mo or a silicide.", "A random 162 steps were searched again on PET-MAD alone, about three times as hard and from another seed. In rev-vdW-DF2 its top was over 0.1 eV lower (about 14% of a typical barrier) in 24, and that much higher in 11. Only 10 of the lower ones were converged saddles that lead to the products, and those were at most 0.5 eV lower.", "As a test of the program alone, VASP made r²SCAN+rVV10 single points on the same structures for 1099 steps of smaller fragments without spin. Its barriers differed from our DFT code's by a mean 0.004 eV (0.6% of their mean size), and by at most 0.03."], "outcome": "The top is a saddle that was converged on DFT's forces, with a negative curvature along its mode. DFT relaxations from its two sides gave the structures before and after it. Those could stop at 0.05 eV/Å, so either may be a shelf and no true minimum.", "top_above_the_reactants_eV": {"rev-vdW-DF2": 0.17, "r²SCAN+rVV10": 0.2, "optB88-vdW": 0.18, "RPBE": 0.1, "range": "0.10 eV, 62% of their mean size (0.03 eV without RPBE)"}, "reaction_energy_eV": {"rev-vdW-DF2": -0.05, "r²SCAN+rVV10": -0.09, "optB88-vdW": 0.01, "RPBE": -0.09, "range": "0.10 eV, of values near zero (0.10 eV without RPBE)", "signs": "too near zero to tell"}, "rates": {"about": "By transition-state theory, at kT/h over the highest in free energy of the top and the two sides, with no tunnelling, diffusion or count of equivalent paths. Where two fragments meet, a constant is per site, and is to be multiplied by both coverages. The adsorbate's atoms vibrate harmonically on a rigid slab, with imaginary modes and those under 50 cm⁻¹ raised to that, which understates the entropy of what is loosely bound.", "°C": [200, 300, 400], "forward": {"rev-vdW-DF2_zero_point_change_to_the_top_eV": -0.02, "rev-vdW-DF2_prefactor_over_the_top_at_300_°C_per_s": "2.5e+12", "log10_rate_constant_per_s": {"rev-vdW-DF2": [10.8, 11.1, 11.3], "r²SCAN+rVV10": [10.5, 10.8, 11.1], "optB88-vdW": [10.6, 11.0, 11.2], "RPBE": [11.5, 11.7, 11.8], "range": [1.0, 0.9, 0.7], "range_without_RPBE": [0.3, 0.3, 0.2]}}, "backward": {"rev-vdW-DF2_zero_point_change_to_the_top_eV": 0.0, "rev-vdW-DF2_prefactor_over_the_top_at_300_°C_per_s": "2.2e+12", "log10_rate_constant_per_s": {"rev-vdW-DF2": [10.1, 10.5, 10.8], "r²SCAN+rVV10": [9.3, 9.8, 10.2], "optB88-vdW": [10.5, 10.9, 11.1], "RPBE": [10.4, 10.7, 11.0], "range": [1.2, 1.1, 0.9], "range_without_RPBE": [1.2, 1.1, 0.9]}}}, "in_rev-vdW-DF2": {"apart": {"SiHCl2*": "Si to 1 Ti", "Cl*": "Cl to 1 Si and 1 Ti", "SiHCl*": "Si to 2 Si and 1 Ti"}, "along_the_path": {"before": {"eV_against_the_top_on_the_structures_mesh": -0.16, "parting_Cl1–Si2_Å": 2.15, "bonded": "Si to 2 Si and 1 Ti"}, "top": {"eV_against_the_top_on_the_structures_mesh": 0.0, "parting_Cl1–Si2_Å": 2.88, "bonded": "Cl to 1 Si; Si to 1 Si and 1 Ti"}, "after": {"eV_against_the_top_on_the_structures_mesh": -0.18, "parting_Cl1–Si2_Å": 4.68, "bonded": "Cl to 1 Si and 1 Ti; Si to 2 Si and 1 Ti"}}, "at_the_top": {"bonds_to_the_slab_Å": {"Cl1–Si(s)": [2.2], "Si2–Ti(s)": [2.48], "Si2–Si(s)": [2.54]}, "own_bonds_Å": {"Si2–H3": 1.5, "Si2–Cl4": 2.1}, "bader_charge_e": -0.77, "bader_charges_e": {"Cl1": -0.71, "Si2": 1.3, "H3": -0.62, "Cl4": -0.74}, "work_function_eV": {"clean": 4.68, "with_it": 5.07}, "d_band_centre_of_the_bonded_atoms_when_clean_eV": 1.13, "largest_move_of_a_slab_atom_Å": 0.32, "wavenumbers_cm-1": "49i 38 55 97 118 142 254 283 477 523 760 2105", "structure_Å": "Cl1 0.00 0.00 2.28; Si2 -1.93 -1.96 1.45; H3 -1.32 -2.99 2.35; Cl4 -3.29 -0.98 2.70; Si(s) -0.49 0.38 0.17; Ti(s) -1.84 -1.56 -1.01; Si(s) -3.49 -3.36 0.01"}}, "run_times": ["a search for a fragment's poses with the learned potential PET-MAD (76 atoms): 441 s on 16 vCPUs (AMD EPYC).", "a search for a step's saddles with the learned potential PET-MAD (76 atoms): 583 s on 16 vCPUs (AMD EPYC).", "rev-vdW-DF2 search for a saddle and its ends in our DFT code, with the learned potential PET-MAD choosing the steps, 2 runs (76 atoms): 280 to 836 s each on 16 vCPUs (AMD EPYC, Intel Xeon).", "rev-vdW-DF2 relaxation of a slab in our DFT code (72 atoms): 25 s on 16 vCPUs (AMD EPYC).", "rev-vdW-DF2 single point on a slab in our DFT code, with a search for lower electronic states, 3 runs (72 to 76 atoms): 15 to 196 s each on 16 vCPUs (AMD EPYC).", "r²SCAN+rVV10 single point on a slab in our DFT code, with a search for lower electronic states, 2 runs (72 to 76 atoms): 68 to 148 s each on 16 vCPUs (AMD EPYC).", "optB88-vdW single point on a slab in our DFT code, with a search for lower electronic states, 2 runs (72 to 76 atoms): 23 to 40 s each on 16 vCPUs (AMD EPYC).", "RPBE single point on a slab in our DFT code, with a search for lower electronic states, 2 runs (72 to 76 atoms): 31 to 41 s each on 16 vCPUs (AMD EPYC).", "searches for saddles and their ends with a learned potential, and not DFT (76 atoms): 17 s on one shared H100.", "rev-vdW-DF2 force constants of an adsorbate by finite differences in our DFT code (76 atoms): 315 s on 16 vCPUs (AMD EPYC)."]}